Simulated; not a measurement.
{"material": "amorphous Si₁O₀.₈N₀.₈ on SiGe₃", "family": "amorphous insulators on silicon, germanium and other cubic channels", "design": {"channel": "SiGe3", "host": "Si", "guest": null, "share": 0.4, "nitrogen": 0.5}, "what": "one periodic stack of amorphous Si₁O₀.₈N₀.₈ and SiGe₃(001), with two interfaces", "formula": "Ge64N52O52Si81", "method": "A stack is periodic, with two abrupt interfaces on SiGe₃(001), and has no native oxide, interlayer, hydrogen or fixed charge. The insulator has just enough extra anions to take the electrons of the faces' cut bonds. The channel is an unstrained, ordered cell of eight atoms, and not a random alloy. The insulator was melted and quenched between the faces by the learned potential PET-MAD, with every mass set to 25 u, under restraints that keep the channel whole, its back bonds free of anions, the anions apart and the film unpolarised. Then r²SCAN relaxed it for up to about eight steps at one k-point, with the channel's inner planes held, and lined up the two sides by the potentials at their atoms. The insulator's edges are medians over 5 cells of the glass alone, which PET-MAD quenched and r²SCAN relaxed. They are from PBE0 with 1/ε∞ of exact exchange, in one snapshot of PET-MAD's zero-point and 300 K vibrations. The channel's edges are HSE06's at r²SCAN's lattice, with the valence edge raised as spin–orbit coupling raises r²SCAN's. The code is our DFT code, but for the channel's lattice and spin–orbit shift and the glass's ε∞, which are VASP's.", "check_against_measurements": {"summary": "This method failed its check, against internal photoemission from one group on 12 channels and photoemission from seven groups on silicon. Between channels, a change in the insulator's conduction edge over the channel's valence edge was 0.68 eV off (root mean square), where 0.5 was allowed and predicting no change gives 0.70. A change of insulator was 0.69 eV off for electrons, against 0.64, and 0.87 for holes, against 0.92. Without silica, both were about twice as far off as predicting no change. Against internal photoemission, the conduction edges of insulators other than silica lay 0.5 eV too low on silicon, on average, and 0.5 eV too high on germanium. Barriers for holes were 0.7 eV too high on average, and Al₂O₃'s and HfO₂'s on silicon 0.9 to 2.3 eV too high. Nine of the alloy channels weren't compared, SiGe among them. The channel's gap, which the barrier for electrons subtracts, is unchecked, as are the density, the permittivity and the bonds.", "properties": {}}, "caveats": ["The potential feels no long-range field, and it sets where the ions near the interface end up, and so the interface's dipole. Melting eight pairs again in r²SCAN moved their mean barriers by up to 0.7 eV, and the standard errors leave that out.", "A stack has a gap if r²SCAN gives it over 0.3 eV at its one k-point. The others are averaged in, and the mean is unsound if they are the majority.", "By our own rule, a cell is partly crystallised if its cations' strongest Bragg peak is over half a perfect crystal's. Glassy ones have 0.15 to 0.4 of it, and some lie between.", "The hybrid's gaps of these glasses can miss those of real films by about 2 eV either way. Silica's is 9.9 eV against a measured 8.9 (Afanas'ev and Stesmans, 2000)."], "this_stack": {"electron_barrier_ev": 3.044, "hole_barrier_ev": 2.566, "r2scan_gap_at_one_k_point_ev": 0.566}, "mean_of_all_stacks": {"electron_barrier_ev": null, "hole_barrier_ev": null, "percent_with_a_gap": 10.0}, "partly_crystallised": false, "strongest_bragg_peak_of_the_cations": 0.214, "mean_atom_of_the_channel_faces": {"bonds_to_insulator_anions": 1.75, "bonds_to_insulator_cations": 0.062, "bonds_along_the_face": 0.125, "share_with_under_four_bonds": 0.25}, "largest_force_left_ev_angstrom": 0.128, "quench_ps": 13.8, "structure_from_learned_potential": {"lattice_angstrom": [[11.229, 0.0, 0.0], [0.0, 11.229, 0.0], [0.0, 0.0, 32.583]], "sites_fractional": [["Ge", 0.0598, 0.0195, 0.4421], ["Ge", 0.25, 0.2498, 0.4273], ["Ge", 0.0312, 0.5378, 0.4393], ["Ge", 0.2229, 0.7589, 0.4266], ["Ge", 0.5432, 0.0172, 0.4391], ["Ge", 0.7482, 0.2461, 0.4345], ["Ge", 0.4579, 0.4616, 0.4198], ["Ge", 0.7536, 0.7598, 0.4202], ["Ge", 0.3831, 0.1128, 0.3915], ["Ge", 0.3568, 0.6266, 0.3864], ["Ge", 0.8903, 0.1167, 0.3947], ["Ge", 0.8725, 0.6051, 0.3881], ["Si", 0.1253, 0.3878, 0.3902], ["Si", 0.1231, 0.8919, 0.3822], ["Si", 0.6267, 0.3671, 0.3869], ["Si", 0.6248, 0.8883, 0.3844], ["Si", 0.2556, 0.0028, 0.3441], ["Si", 0.2456, 0.4956, 0.3436], ["Si", 0.757, 0.0056, 0.3458], ["Si", 0.7444, 0.4928, 0.3446], ["Ge", 0.9992, 0.2541, 0.3485], ["Ge", 0.9966, 0.7497, 0.346], ["Ge", 0.4968, 0.2452, 0.3458], ["Ge", 0.4981, 0.7518, 0.3465], ["Ge", 0.1264, 0.1236, 0.3016], ["Ge", 0.3736, 0.3764, 0.3016], ["Ge", 0.1264, 0.6236, 0.3016], ["Ge", 0.3736, 0.8764, 0.3016], ["Ge", 0.6264, 0.1236, 0.3016], ["Ge", 0.8736, 0.3764, 0.3016], ["Ge", 0.6264, 0.6236, 0.3016], ["Ge", 0.8736, 0.8764, 0.3016], ["Ge", 0.0014, 0.9986, 0.2575], ["Ge", 0.2486, 0.2514, 0.2575], ["Ge", 0.0014, 0.4986, 0.2575], ["Ge", 0.2486, 0.7514, 0.2575], ["Ge", 0.5014, 0.9986, 0.2575], ["Ge", 0.7486, 0.2514, 0.2575], ["Ge", 0.5014, 0.4986, 0.2575], ["Ge", 0.7486, 0.7514, 0.2575], ["Ge", 0.3736, 0.1236, 0.2144], ["Ge", 0.3736, 0.6236, 0.2144], ["Ge", 0.8736, 0.1236, 0.2144], ["Ge", 0.8736, 0.6236, 0.2144], ["Si", 0.1264, 0.3764, 0.2144], ["Si", 0.1264, 0.8764, 0.2144], ["Si", 0.6264, 0.3764, 0.2144], ["Si", 0.6264, 0.8764, 0.2144], ["Si", 0.2486, 0.9986, 0.1723], ["Si", 0.2486, 0.4986, 0.1723], ["Si", 0.7486, 0.9986, 0.1723], ["Si", 0.7486, 0.4986, 0.1723], ["Ge", 0.0014, 0.2514, 0.1723], ["Ge", 0.0014, 0.7514, 0.1723], ["Ge", 0.5014, 0.2514, 0.1723], ["Ge", 0.5014, 0.7514, 0.1723], ["Ge", 0.1264, 0.1236, 0.1292], ["Ge", 0.3736, 0.3764, 0.1292], ["Ge", 0.1264, 0.6236, 0.1292], ["Ge", 0.3736, 0.8764, 0.1292], ["Ge", 0.6264, 0.1236, 0.1292], ["Ge", 0.8736, 0.3764, 0.1292], ["Ge", 0.6264, 0.6236, 0.1292], ["Ge", 0.8736, 0.8764, 0.1292], ["Ge", 0.9977, 0.009, 0.0844], ["Ge", 0.2568, 0.246, 0.0852], ["Ge", 0.0016, 0.4995, 0.0821], ["Ge", 0.2475, 0.7541, 0.0838], ["Ge", 0.5069, 0.9935, 0.084], ["Ge", 0.7557, 0.2511, 0.0829], ["Ge", 0.4978, 0.5005, 0.0873], ["Ge", 0.7578, 0.7438, 0.0865], ["Ge", 0.3806, 0.1157, 0.04], ["Ge", 0.3767, 0.6252, 0.0431], ["Ge", 0.8787, 0.1319, 0.0349], ["Ge", 0.8712, 0.6254, 0.0363], ["Si", 0.1482, 0.3851, 0.0442], ["Si", 0.1282, 0.8898, 0.0436], ["Si", 0.635, 0.3926, 0.0456], ["Si", 0.6453, 0.8733, 0.0451], ["Si", 0.2309, 0.0188, 0.9968], ["Si", 0.2807, 0.4878, 0.9976], ["Si", 0.7646, 0.979, 0.9959], ["Si", 0.7014, 0.5385, 0.9975], ["Ge", 0.047, 0.2544, 0.998], ["Ge", 0.988, 0.7868, 0.0011], ["Ge", 0.5005, 0.2742, 0.0071], ["Ge", 0.5444, 0.7171, 0.0079], ["O", 0.1585, 0.1455, 0.4559], ["N", 0.1506, 0.61, 0.8066], ["N", 0.0919, 0.0636, 0.8058], ["Si", 0.8585, 0.5114, 0.9191], ["Si", 0.6644, 0.0369, 0.8257], ["N", 0.4475, 0.7342, 0.7787], ["O", 0.6427, 0.15, 0.7928], ["N", 0.3471, 0.8207, 0.451], ["Si", 0.1807, 0.1321, 0.631], ["O", 0.4844, 0.3079, 0.7863], ["Si", 0.9732, 0.2765, 0.908], ["Si", 0.6771, 0.5448, 0.6647], ["N", 0.4028, 0.3567, 0.5961], ["O", 0.6978, 0.6732, 0.6888], ["Si", 0.4551, 0.5882, 0.7827], ["N", 0.666, 0.6149, 0.5377], ["Si", 0.0126, 0.1805, 0.8284], ["Si", 0.7367, 0.5363, 0.576], ["N", 0.6747, 0.0403, 0.9631], ["Si", 0.6314, 0.3753, 0.9231], ["N", 0.387, 0.4989, 0.7446], ["O", 0.2574, 0.3722, 0.8021], ["O", 0.5577, 0.9645, 0.5746], ["Si", 0.0739, 0.9265, 0.6171], ["O", 0.6335, 0.4392, 0.5907], ["N", 0.7276, 0.3923, 0.814], ["N", 0.3893, 0.3842, 0.9834], ["O", 0.4438, 0.5291, 0.5066], ["Si", 0.7468, 0.7193, 0.5101], ["Si", 0.8182, 0.956, 0.7548], ["O", 0.861, 0.4987, 0.554], ["N", 0.1164, 0.7827, 0.6324], ["O", 0.8824, 0.8399, 0.4361], ["N", 0.6792, 0.0668, 0.8785], ["O", 0.8284, 0.811, 0.7518], ["Si", 0.6841, 0.5404, 0.8148], ["Si", 0.088, 0.0616, 0.7511], ["Si", 0.862, 0.8793, 0.8425], ["N", 0.217, 0.0281, 0.7319], ["Si", 0.5767, 0.0608, 0.7575], ["O", 0.0522, 0.2051, 0.7305], ["N", 0.4972, 0.4269, 0.9038], ["Si", 0.4375, 0.8657, 0.7957], ["Si", 0.5121, 0.6256, 0.5377], ["N", 0.0761, 0.2086, 0.8749], ["Si", 0.7972, 0.3232, 0.8529], ["O", 0.266, 0.369, 0.5293], ["O", 0.6731, 0.7344, 0.467], ["N", 0.273, 0.4732, 0.676], ["O", 0.2782, 0.9801, 0.9517], ["N", 0.3599, 0.3655, 0.4522], ["N", 0.7319, 0.4668, 0.949], ["O", 0.7669, 0.8387, 0.6241], ["N", 0.591, 0.5185, 0.7753], ["Si", 0.961, 0.5775, 0.5269], ["N", 0.4852, 0.7713, 0.5281], ["Si", 0.9488, 0.1112, 0.6887], ["O", 0.3001, 0.9216, 0.5272], ["O", 0.4112, 0.6424, 0.9035], ["O", 0.7416, 0.8157, 0.8594], ["O", 0.0888, 0.668, 0.8878], ["N", 0.389, 0.5395, 0.8291], ["Si", 0.2167, 0.1855, 0.8868], ["O", 0.9108, 0.9678, 0.8791], ["N", 0.0466, 0.9223, 0.4847], ["Si", 0.2027, 0.3676, 0.707], ["O", 0.3731, 0.1336, 0.5603], ["Si", 0.2557, 0.3677, 0.5795], ["Si", 0.4058, 0.5025, 0.6934], ["Si", 0.1037, 0.636, 0.6009], ["O", 0.9709, 0.5528, 0.9461], ["N", 0.2871, 0.2758, 0.9185], ["Si", 0.587, 0.8883, 0.532], ["Si", 0.7814, 0.3115, 0.7054], ["N", 0.7561, 0.6014, 0.6229], ["O", 0.6123, 0.7506, 0.9192], ["N", 0.5178, 0.9607, 0.4911], ["Si", 0.399, 0.8585, 0.4952], ["O", 0.8177, 0.6328, 0.8966], ["Si", 0.0944, 0.633, 0.9372], ["Si", 0.0973, 0.589, 0.7561], ["N", 0.1101, 0.4409, 0.7405], ["N", 0.5552, 0.2551, 0.9485], ["N", 0.3038, 0.2728, 0.7286], ["Si", 0.0553, 0.7046, 0.6738], ["Si", 0.092, 0.7198, 0.8413], ["Si", 0.1789, 0.4042, 0.922], ["O", 0.781, 0.6385, 0.8058], ["O", 0.7448, 0.4274, 0.6784], ["O", 0.4615, 0.5915, 0.5836], ["N", 0.9469, 0.0147, 0.732], ["O", 0.8706, 0.8881, 0.982], ["N", 0.5207, 0.5105, 0.6605], ["Si", 0.3885, 0.3923, 0.5031], ["O", 0.1371, 0.1247, 0.9879], ["Si", 0.4988, 0.4698, 0.6075], ["Si", 0.3536, 0.9861, 0.9098], ["O", 0.4604, 0.0879, 0.7289], ["Si", 0.8171, 0.9012, 0.5821], ["N", 0.0892, 0.69, 0.4515], ["O", 0.4869, 0.2993, 0.5215], ["Si", 0.1482, 0.4634, 0.645], ["Si", 0.4725, 0.5489, 0.8725], ["Si", 0.7922, 0.7231, 0.6528], ["Si", 0.8811, 0.7102, 0.7819], ["Si", 0.6962, 0.6995, 0.8834], ["O", 0.1881, 0.2469, 0.5985], ["Si", 0.4714, 0.2447, 0.5681], ["N", 0.8655, 0.1867, 0.8445], ["O", 0.6592, 0.2995, 0.7341], ["O", 0.9545, 0.6094, 0.7585], ["N", 0.7367, 0.8526, 0.5385], ["N", 0.0496, 0.0598, 0.6506], ["Si", 0.2901, 0.0213, 0.56], ["Si", 0.6015, 0.1002, 0.9256], ["Si", 0.6406, 0.0756, 0.5877], ["N", 0.0514, 0.6563, 0.5558], ["Si", 0.8322, 0.0896, 0.8848], ["O", 0.0171, 0.3006, 0.8009], ["Si", 0.4184, 0.3333, 0.9344], ["O", 0.2932, 0.1372, 0.6633], ["Si", 0.2032, 0.9744, 0.8299], ["N", 0.5482, 0.9644, 0.7998], ["N", 0.181, 0.4493, 0.8748], ["N", 0.0599, 0.325, 0.9461], ["Si", 0.4665, 0.7597, 0.9251], ["N", 0.1943, 0.0091, 0.5973], ["N", 0.8957, 0.3956, 0.886], ["N", 0.9589, 0.7774, 0.8217], ["O", 0.8832, 0.1677, 0.9238], ["N", 0.8347, 0.1958, 0.6804], ["O", 0.1146, 0.3337, 0.6675], ["N", 0.2064, 0.5255, 0.9533], ["N", 0.1885, 0.4907, 0.5967], ["O", 0.3177, 0.9406, 0.8019], ["O", 0.9167, 0.7493, 0.6767], ["O", 0.8772, 0.3651, 0.739], ["N", 0.0497, 0.5743, 0.6476], ["Si", 0.6179, 0.363, 0.7765], ["N", 0.8907, 0.6917, 0.4995], ["N", 0.5919, 0.2055, 0.5927], ["O", 0.6916, 0.2996, 0.8869], ["Si", 0.9804, 0.7921, 0.4713], ["O", 0.463, 0.0765, 0.9149], ["N", 0.6141, 0.5941, 0.8578], ["Si", 0.3602, 0.3565, 0.7679], ["O", 0.1644, 0.8455, 0.8465], ["O", 0.9606, 0.9088, 0.5854], ["Si", 0.0081, 0.3331, 0.7531], ["O", 0.7768, 0.0408, 0.5881], ["N", 0.7989, 0.9752, 0.8074], ["O", 0.4078, 0.8623, 0.8945], ["O", 0.6443, 0.1344, 0.4507], ["Si", 0.2385, 0.4934, 0.8313], ["O", 0.6934, 0.0047, 0.7331], ["N", 0.264, 0.0521, 0.8721], ["O", 0.0035, 0.4832, 0.4899], ["N", 0.0999, 0.7538, 0.9656], ["N", 0.4411, 0.785, 0.974], ["Si", 0.3176, 0.1212, 0.714], ["O", 0.1271, 0.6847, 0.718]]}, "structure_after_r2scan": {"lattice_angstrom": [[11.229, 0.0, 0.0], [0.0, 11.229, 0.0], [0.0, 0.0, 32.583]], "sites_fractional": [["Ge", 0.0578, 0.0181, 0.4431], ["Ge", 0.2474, 0.2467, 0.4265], ["Ge", 0.0249, 0.5352, 0.4387], ["Ge", 0.2185, 0.7543, 0.4275], ["Ge", 0.5356, 0.0109, 0.4393], ["Ge", 0.7449, 0.2428, 0.4486], ["Ge", 0.4589, 0.4514, 0.4198], ["Ge", 0.7514, 0.7572, 0.4204], ["Ge", 0.3808, 0.1106, 0.3919], ["Ge", 0.3593, 0.6248, 0.3874], ["Ge", 0.8806, 0.1257, 0.3935], ["Ge", 0.868, 0.6029, 0.3884], ["Si", 0.1235, 0.3864, 0.3905], ["Si", 0.1208, 0.8866, 0.3809], ["Si", 0.6357, 0.357, 0.3883], ["Si", 0.6236, 0.886, 0.3853], ["Si", 0.2535, 0.0021, 0.3442], ["Si", 0.2458, 0.4948, 0.3443], ["Si", 0.7559, 0.0049, 0.3463], ["Si", 0.7417, 0.4904, 0.3446], ["Ge", 0.9998, 0.2533, 0.3479], ["Ge", 0.9928, 0.7467, 0.346], ["Ge", 0.4963, 0.2453, 0.3466], ["Ge", 0.498, 0.7515, 0.3464], ["Ge", 0.1264, 0.1236, 0.3016], ["Ge", 0.3736, 0.3764, 0.3016], ["Ge", 0.1264, 0.6236, 0.3016], ["Ge", 0.3736, 0.8764, 0.3016], ["Ge", 0.6264, 0.1236, 0.3016], ["Ge", 0.8736, 0.3764, 0.3016], ["Ge", 0.6264, 0.6236, 0.3016], ["Ge", 0.8736, 0.8764, 0.3016], ["Ge", 0.0014, 0.9986, 0.2575], ["Ge", 0.2486, 0.2514, 0.2575], ["Ge", 0.0014, 0.4986, 0.2575], ["Ge", 0.2486, 0.7514, 0.2575], ["Ge", 0.5014, 0.9986, 0.2575], ["Ge", 0.7486, 0.2514, 0.2575], ["Ge", 0.5014, 0.4986, 0.2575], ["Ge", 0.7486, 0.7514, 0.2575], ["Ge", 0.3736, 0.1236, 0.2144], ["Ge", 0.3736, 0.6236, 0.2144], ["Ge", 0.8736, 0.1236, 0.2144], ["Ge", 0.8736, 0.6236, 0.2144], ["Si", 0.1264, 0.3764, 0.2144], ["Si", 0.1264, 0.8764, 0.2144], ["Si", 0.6264, 0.3764, 0.2144], ["Si", 0.6264, 0.8764, 0.2144], ["Si", 0.2486, 0.9986, 0.1723], ["Si", 0.2486, 0.4986, 0.1723], ["Si", 0.7486, 0.9986, 0.1723], ["Si", 0.7486, 0.4986, 0.1723], ["Ge", 0.0014, 0.2514, 0.1723], ["Ge", 0.0014, 0.7514, 0.1723], ["Ge", 0.5014, 0.2514, 0.1723], ["Ge", 0.5014, 0.7514, 0.1723], ["Ge", 0.1264, 0.1236, 0.1292], ["Ge", 0.3736, 0.3764, 0.1292], ["Ge", 0.1264, 0.6236, 0.1292], ["Ge", 0.3736, 0.8764, 0.1292], ["Ge", 0.6264, 0.1236, 0.1292], ["Ge", 0.8736, 0.3764, 0.1292], ["Ge", 0.6264, 0.6236, 0.1292], ["Ge", 0.8736, 0.8764, 0.1292], ["Ge", 0.9911, 0.0129, 0.0853], ["Ge", 0.2555, 0.2448, 0.0862], ["Ge", 0.0009, 0.4976, 0.0832], ["Ge", 0.2439, 0.7572, 0.0835], ["Ge", 0.5059, 0.9906, 0.0846], ["Ge", 0.7521, 0.2499, 0.0837], ["Ge", 0.4916, 0.5138, 0.0825], ["Ge", 0.7601, 0.7394, 0.087], ["Ge", 0.3744, 0.1102, 0.0417], ["Ge", 0.3486, 0.636, 0.0301], ["Ge", 0.8674, 0.1268, 0.0341], ["Ge", 0.8732, 0.6179, 0.0361], ["Si", 0.1373, 0.3746, 0.0448], ["Si", 0.1144, 0.8868, 0.0462], ["Si", 0.624, 0.3828, 0.0463], ["Si", 0.6451, 0.8682, 0.0457], ["Si", 0.2186, 0.0159, 0.0026], ["Si", 0.2629, 0.4676, 0.9966], ["Si", 0.7615, 0.9693, 0.9949], ["Si", 0.7093, 0.512, 0.9988], ["Ge", 0.0337, 0.2439, 0.9989], ["Ge", 0.9879, 0.7801, 0.0009], ["Ge", 0.4894, 0.2644, 0.0076], ["Ge", 0.5869, 0.6991, 0.0058], ["O", 0.1556, 0.143, 0.4555], ["N", 0.128, 0.5907, 0.8068], ["N", 0.0768, 0.0446, 0.8075], ["Si", 0.8441, 0.4923, 0.919], ["Si", 0.645, 0.0195, 0.8252], ["N", 0.4193, 0.7199, 0.778], ["O", 0.6266, 0.1326, 0.7922], ["N", 0.3385, 0.826, 0.4507], ["Si", 0.1648, 0.1251, 0.6314], ["O", 0.4676, 0.2938, 0.7872], ["Si", 0.9552, 0.2584, 0.9081], ["Si", 0.6624, 0.5344, 0.665], ["N", 0.3904, 0.3503, 0.5954], ["O", 0.6805, 0.664, 0.6885], ["Si", 0.432, 0.5743, 0.7832], ["N", 0.658, 0.6097, 0.5373], ["Si", 0.9969, 0.1622, 0.8292], ["Si", 0.7265, 0.5288, 0.5755], ["N", 0.6623, 0.0169, 0.962], ["Si", 0.6155, 0.3543, 0.923], ["N", 0.369, 0.4833, 0.7447], ["O", 0.2411, 0.3562, 0.802], ["O", 0.5469, 0.957, 0.5753], ["Si", 0.0601, 0.918, 0.6188], ["O", 0.6218, 0.4308, 0.5887], ["N", 0.7101, 0.382, 0.8147], ["N", 0.3759, 0.3691, 0.983], ["O", 0.4385, 0.5212, 0.5064], ["Si", 0.739, 0.7149, 0.51], ["Si", 0.8035, 0.9394, 0.7555], ["O", 0.8533, 0.4966, 0.554], ["N", 0.1017, 0.7729, 0.6336], ["O", 0.8784, 0.8402, 0.4366], ["N", 0.66, 0.0516, 0.878], ["O", 0.8166, 0.7953, 0.7512], ["Si", 0.6623, 0.5298, 0.8163], ["Si", 0.0741, 0.0439, 0.7524], ["Si", 0.838, 0.8591, 0.8451], ["N", 0.204, 0.015, 0.7331], ["Si", 0.5619, 0.044, 0.7566], ["O", 0.0355, 0.1892, 0.7296], ["N", 0.4812, 0.4038, 0.9027], ["Si", 0.4167, 0.8522, 0.7949], ["Si", 0.5039, 0.6198, 0.5375], ["N", 0.0591, 0.1876, 0.8761], ["Si", 0.7817, 0.3081, 0.8523], ["O", 0.2574, 0.3622, 0.5284], ["O", 0.6676, 0.7315, 0.4665], ["N", 0.2571, 0.4624, 0.6762], ["O", 0.2758, 0.9633, 0.9607], ["N", 0.3579, 0.3595, 0.452], ["N", 0.7199, 0.4435, 0.9495], ["O", 0.7507, 0.83, 0.6246], ["N", 0.5688, 0.5065, 0.7773], ["Si", 0.9538, 0.574, 0.5266], ["N", 0.4769, 0.7652, 0.5273], ["Si", 0.9355, 0.103, 0.6909], ["O", 0.2908, 0.9138, 0.5284], ["O", 0.3876, 0.6108, 0.9078], ["O", 0.7181, 0.8015, 0.8661], ["O", 0.068, 0.6491, 0.8884], ["N", 0.3669, 0.5267, 0.8302], ["Si", 0.1963, 0.1583, 0.891], ["O", 0.8906, 0.9511, 0.88], ["N", 0.047, 0.9173, 0.4843], ["Si", 0.1868, 0.3556, 0.7069], ["O", 0.36, 0.1257, 0.5606], ["Si", 0.2436, 0.3596, 0.5788], ["Si", 0.3911, 0.4889, 0.6933], ["Si", 0.0915, 0.6263, 0.6009], ["O", 0.9537, 0.5372, 0.9467], ["N", 0.2697, 0.2572, 0.9185], ["Si", 0.5779, 0.8828, 0.5325], ["Si", 0.7646, 0.3004, 0.7065], ["N", 0.7414, 0.5907, 0.6231], ["O", 0.5885, 0.7196, 0.9272], ["N", 0.5091, 0.9573, 0.4919], ["Si", 0.3903, 0.8561, 0.4959], ["O", 0.7954, 0.6135, 0.8983], ["Si", 0.0798, 0.6135, 0.9375], ["Si", 0.074, 0.5719, 0.7565], ["N", 0.091, 0.4253, 0.7403], ["N", 0.5387, 0.2345, 0.9486], ["N", 0.2879, 0.2596, 0.7282], ["Si", 0.0378, 0.6925, 0.6739], ["Si", 0.0698, 0.6987, 0.8418], ["Si", 0.1609, 0.3844, 0.9209], ["O", 0.7517, 0.6337, 0.8063], ["O", 0.7318, 0.4191, 0.68], ["O", 0.4525, 0.5852, 0.5832], ["N", 0.932, 0.0012, 0.7336], ["O", 0.8676, 0.8783, 0.981], ["N", 0.5068, 0.4985, 0.6601], ["Si", 0.382, 0.3848, 0.5033], ["O", 0.1276, 0.1176, 0.9875], ["Si", 0.4881, 0.4618, 0.6066], ["Si", 0.3357, 0.9617, 0.9161], ["O", 0.4467, 0.0742, 0.7279], ["Si", 0.804, 0.8943, 0.5833], ["N", 0.0837, 0.6872, 0.4513], ["O", 0.4782, 0.2898, 0.5222], ["Si", 0.1339, 0.4521, 0.6446], ["Si", 0.4511, 0.5284, 0.8733], ["Si", 0.7752, 0.7132, 0.6527], ["Si", 0.86, 0.6943, 0.7828], ["Si", 0.6727, 0.6816, 0.8877], ["O", 0.1763, 0.2385, 0.5981], ["Si", 0.459, 0.2357, 0.5688], ["N", 0.8487, 0.1706, 0.8442], ["O", 0.6408, 0.2907, 0.7345], ["O", 0.9309, 0.5892, 0.7608], ["N", 0.7273, 0.8476, 0.5387], ["N", 0.0354, 0.0522, 0.6517], ["Si", 0.2771, 0.0131, 0.5613], ["Si", 0.5857, 0.0788, 0.9256], ["Si", 0.6276, 0.0684, 0.5895], ["N", 0.0463, 0.6519, 0.5551], ["Si", 0.8127, 0.0737, 0.8845], ["O", 0.0046, 0.28, 0.8008], ["Si", 0.4019, 0.3136, 0.9344], ["O", 0.2786, 0.1252, 0.6633], ["Si", 0.1837, 0.9534, 0.833], ["N", 0.5309, 0.9464, 0.7984], ["N", 0.1592, 0.4306, 0.8741], ["N", 0.0416, 0.308, 0.946], ["Si", 0.4408, 0.7187, 0.9338], ["N", 0.1788, 0.001, 0.5978], ["N", 0.8812, 0.3792, 0.8855], ["N", 0.9355, 0.7575, 0.8239], ["O", 0.8635, 0.1515, 0.9237], ["N", 0.8191, 0.1845, 0.6819], ["O", 0.1003, 0.3214, 0.6669], ["N", 0.1895, 0.5038, 0.9523], ["N", 0.1745, 0.4811, 0.5964], ["O", 0.3026, 0.9311, 0.8061], ["O", 0.8998, 0.7376, 0.6765], ["O", 0.8598, 0.3488, 0.7413], ["N", 0.0351, 0.5631, 0.6471], ["Si", 0.5995, 0.3524, 0.7772], ["N", 0.8837, 0.6891, 0.4992], ["N", 0.576, 0.1968, 0.5956], ["O", 0.677, 0.2834, 0.8864], ["Si", 0.9751, 0.7881, 0.4714], ["O", 0.4478, 0.0499, 0.9147], ["N", 0.5905, 0.5821, 0.8598], ["Si", 0.344, 0.3417, 0.7679], ["O", 0.1468, 0.8213, 0.8457], ["O", 0.9474, 0.8998, 0.5868], ["Si", 0.9919, 0.3162, 0.7534], ["O", 0.7639, 0.034, 0.5895], ["N", 0.7776, 0.952, 0.8085], ["O", 0.3839, 0.8299, 0.9086], ["O", 0.64, 0.1241, 0.4496], ["Si", 0.2174, 0.4756, 0.8312], ["O", 0.6794, 0.9876, 0.733], ["N", 0.2391, 0.0205, 0.8789], ["O", 0.9951, 0.4806, 0.489], ["N", 0.0977, 0.7319, 0.9666], ["N", 0.4325, 0.7132, 0.9862], ["Si", 0.3024, 0.1083, 0.714], ["O", 0.1029, 0.6696, 0.7192]]}, "definitions": "The barrier for holes is the channel's valence edge less the insulator's, and that for electrons is the insulator's conduction edge less the channel's. By our own rule, the glass's valence edge passes over one filled level for every 20 anions, which in oxides usually puts it 0.2 to 0.7 eV under the highest, and with nitrogen can put it further. Its conduction edge passes over up to as many empty levels that are spread over fewer than ten atoms.", "notes_on_the_results": {"why_null": "Most of this design's stacks have no gap, so charge can cross their interfaces and pin the line-up. The mean barriers are left null, as are those of each stack with no gap."}, "run_times": ["r²SCAN and HSE06 on the channel's crystal in our DFT code (8 atoms): 227 s on 16 vCPUs (AMD EPYC).", "melt, quench and vibrations of the glass with PET-MAD, 6 runs (125 atoms): 1,807 to 3,124 s each on 4 vCPUs (AMD EPYC).", "r²SCAN relaxation of the glass in our DFT code, 5 runs (125 atoms): 89 to 434 s each on 16 vCPUs (AMD EPYC).", "levels of the glass in our DFT code, once with HSE06 and twice with dielectric-dependent PBE0, 5 runs (125 atoms): 281 to 481 s each on 16 vCPUs (AMD EPYC, Intel Xeon).", "r²SCAN relaxation of the glass in our DFT code, with no result: 279 s on 16 vCPUs (AMD EPYC).", "melt and quench of the insulator on the channel with PET-MAD, 10 runs (249 atoms): 1,032 to 2,041 s each on 16 vCPUs (AMD EPYC).", "r²SCAN relaxation of the stack in our DFT code, 10 runs (249 atoms): 217 to 442 s each on 16 vCPUs (AMD EPYC, Intel Xeon)."]}